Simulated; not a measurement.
{"formula": "BaAg2SnSe4", "space_group": "Ama2", "property": "electric field gradients and quadrupole couplings", "method": {"name": "r²SCAN+rVV10", "program": "dft", "known_error": "In our tests on 74 crystals, 83 quadrupole couplings of various elements lay typically 10% from the measured ones, and within 25% four times in five, though small ones can be far off."}, "notes": ["The gradients are for atoms at rest. Vzz is the tensor's principal value of largest size. A coupling is the size of eQVzz/h, for the isotope's tabulated quadrupole moment Q (Stone, IAEA, INDC(NDS)-0833, 2021). A site's number counts its element's sites in the structure's order.", "Spin–orbit coupling is left out, which can move the gradients at and beside Sn. In our tests it moved some heavy elements' by next to nothing, and Bi's in Bi₂Se₃ by over half.", "The remaining notes are on the crystal's structure and ground state.", "r²SCAN+rVV10 puts Cu's and Ag's filled d levels too high, so such a compound's gap is typically 0.6 to 1.1 eV too narrow, and can close."], "caution": "Some of these results are doubtful; see the notes after them.", "structure": {"cell": {"a": 11.717, "b": 11.24, "c": 6.947}, "sites": [["Ag", "8c", 0.1302, 0.2054, 0], ["Ba", "4a", 0, 0, 0.4171], ["Sn", "4b", 0.25, 0.355, 0.5006], ["Se", "4b", 0.25, 0.0475, 0.1976], ["Se", "4b", 0.25, 0.4063, 0.1479], ["Se", "8c", 0.0767, 0.2493, 0.6412]], "relaxed_in": "r²SCAN+rVV10", "starting_structure": "a calculated one from the Open Quantum Materials Database"}, "values": {"sites": {"Ag": {"Vzz_1e21_V_per_m2": -6.15, "asymmetry": 0.83}, "Ba": {"Vzz_1e21_V_per_m2": 6.32, "asymmetry": 0.58, "Vzz_axis": "along c", "isotope": "137Ba", "quadrupole_coupling_size_MHz": 36.1, "highest_NQR_line_MHz": 19.0}, "Sn": {"Vzz_1e21_V_per_m2": -6.05, "asymmetry": 0.34}, "Se1": {"Vzz_1e21_V_per_m2": 20.0, "asymmetry": 0.45}, "Se2": {"Vzz_1e21_V_per_m2": 31.9, "asymmetry": 0.18}, "Se3": {"Vzz_1e21_V_per_m2": 26.3, "asymmetry": 0.7}}}, "ground_state": {"method": "r²SCAN+rVV10", "program": "dft", "energy_above_hull_meV_per_atom": 12, "magnetic_order": "none"}, "notes_on_the_results": {"notes": ["Where the asymmetry is near 1, Vzz's sign and axis say little.", "The remaining notes are on the crystal's structure and ground state.", "The crystal lies 12 meV per atom above another structure of this formula, a measured one (COD 4000566) in space group I222."]}, "run_times": {"this_property": ["r²SCAN+rVV10 single point with electric field gradients (16 atoms, 108 k-points): 21 s on 16 vCPUs (AMD EPYC)."]}}